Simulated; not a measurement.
{"formula": "Ni8GeAs2", "space_group": "C2/m", "property": "orbital make-up of the electronic states", "method": {"name": "r²SCAN, with Löwdin's projections of the states", "program": "our DFT code", "known_error": "In our tests on 61 crystals, our DFT code and VASP agreed within 0.05 eV on a centre and 1 point on a share nine times in ten, but another choice of orbitals often changes a share by 10 to 60% of itself, and typically moves a centre by 0.1 eV, or by 0.3 for an early metal's d and 0.7 for a metal's p."}, "notes": ["Our DFT code projects the states on free atoms' orbitals, made orthogonal by Löwdin's method, and our own script averages over energy, so counts and shares are approximate.", "A shell's centre is the mean energy of the middle 80% of its filled states, over all its element's atoms, and its marks are the means around their 10% and 90% points. Its count includes its share of the bonds, so a formally empty shell has one too.", "Energies are from the Fermi level, and states are counted down to −12 eV, or −17 for Ge 4s, Ge 4p, As 4s and As 4p. A shell may have gaps between its marks, so its centre is a mean and needn't be a level. Weight in a distant band can pull a mark far out, and the centre too.", "Densities of states are of both spins, and are converged to about 5%, except beside narrow peaks and in dips. Those at the Fermi level are averaged over about 0.1 eV, so beside a steep edge they take in its tail.", "The rest of the states lies in shells that aren't named, such as most elements' outer s, or in no orbital, as between the atoms. Most metals' empty p shells aren't projected on, so their neighbours' counts and shares take in part of that weight."], "values": {"filled_shells": {"Ni 3d": {"electrons_per_atom": 8.9, "centre_eV": -1.93, "lower_mark_eV": -3.9, "upper_mark_eV": -0.6}, "Ge 4s": {"electrons_per_atom": 1.5, "centre_eV": -10.09, "lower_mark_eV": -11.0, "upper_mark_eV": -5.5}, "Ge 4p": {"electrons_per_atom": 3.2, "centre_eV": -4.65, "lower_mark_eV": -6.9, "upper_mark_eV": -2.0}, "As 4s": {"electrons_per_atom": 1.6, "centre_eV": -12.86, "lower_mark_eV": -13.9, "upper_mark_eV": -7.4}, "As 4p": {"electrons_per_atom": 3.8, "centre_eV": -5.54, "lower_mark_eV": -7.4, "upper_mark_eV": -2.3}}, "states_at_the_fermi_level_per_eV_per_atom": 0.57, "mean_states_per_eV_per_atom_in_ranges_from_the_fermi_level": {"−1.5 to 0 eV": 1.81, "−0.3 to 0 eV": 0.72, "0 to 0.3 eV": 0.46, "0 to 1.5 eV": 0.4}, "shares_at_the_fermi_level_percent": {"Ni 3d": 77, "As 4p": 10, "Ge 4p": 4, "As 4s": 1, "Ge 4s": 1, "the rest": 7}, "states_at_the_fermi_level_per_eV_per_atom_of_its_element": {"Ni 3d": 0.6, "Ge 4s": 0.053, "Ge 4p": 0.24, "As 4s": 0.037, "As 4p": 0.32}}, "structure": {"cell": {"a": 13.054, "b": 3.701, "c": 5.728, "beta": 112.93}, "sites": [["Ni", "4i", 0.0891, 0, 0.4553], ["Ni", "4i", 0.1724, 0, 0.9344], ["Ni", "4i", 0.3288, 0, 0.7464], ["Ni", "4i", 0.469, 0, 0.2347], ["Ge", "2a", 0, 0, 0], ["As", "4i", 0.3123, 0, 0.3265]], "relaxed_in": "r²SCAN", "starting_structure": "a calculated one from the Alexandria database"}, "ground_state": {"method": "r²SCAN", "program": "our DFT code", "energy_above_hull_meV_per_atom": 39, "magnetic_order": "none"}, "notes_on_the_results": {"notes": ["Within 1.5 eV of the Fermi level the density of states, per eV and atom and averaged over about 0.1 eV, is highest (2.55) at −1.35 eV. Within 1.5 eV of the Fermi level it is lowest (0.28) at +0.40 eV."]}, "run_times": {"this_property": ["Our DFT code, r²SCAN single point with density of states (11 atoms, 700 k-points, 4,693-point k-mesh for the density of states): 1.8 min on 16 vCPUs (AMD EPYC)."]}}